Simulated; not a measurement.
{"formula": "BaCaAg10", "space_group": "Pmmm", "property": "relaxed structure and formation energy", "method": {"name": "r²SCAN", "program": "dft", "known_error": "On alloys and other crystals with few anions or none in our tests, it missed measured formation enthalpies by 0.05 eV per atom and volumes by 1.5% on average. Its competing phases and elements may have used any of our builds. Put on one zero, their energies agreed within 0.13 meV per atom in nine of ten, but about one magnetic run in fifty ended in another state."}, "notes": ["A learned potential took the relaxation's first steps, and DFT finished it. No distortion of lower symmetry was looked for, except any that an order of spins or orbitals brings, so the crystal may be unstable against one.", "The hull is built from a list of measured and predicted phases of these elements, in the same method. Most of those were relaxed by a learned potential and then loosely by DFT, which in a few left the potential's cell as it was.", "In our tests the cohesive energies of 22 transition metals missed by 0.4 eV per atom on average, and a compound carries its elements' errors in proportion.", "The states at the Fermi level are averaged over about 0.1 eV.", "A label such as Ag1 counts that element's sites, in the structure's order.", "The formation energy is relative to bcc Ba, fcc Ca and fcc Ag.", "Our list of phases has no other structure of this formula, so none was compared."], "values": {"formation_energy_eV_per_atom": -0.163, "energy_above_hull_meV_per_atom": 2, "cohesive_energy_eV_per_atom": 2.9, "band_gap_eV": 0.0, "states_at_fermi_level_per_eV_per_atom": 0.36, "unenhanced_sommerfeld_coefficient_mJ_per_K2_per_mol_of_atoms": 0.85, "density_g_per_cm3": 8.01, "volume_Å3_per_atom": 21.69, "magnetic_order": "none", "dimensions_of_bonding": 3, "is_polar": false, "nearest_neighbours_Å": {"Ag–Ag": 2.79, "Ca–Ag": 3.15, "Ba–Ag": 3.36}, "neighbours": {"Ba": "18 Ag at 3.36 to 3.72 Å", "Ca": "18 Ag at 3.15 to 3.67 Å", "Ag1": "8 Ag (4 at 2.79 and 4 at 2.80 Å) and 4 Ca at 3.67 Å [distorted icosahedron]", "Ag2": "8 Ag (4 at 2.90 and 4 at 2.92 Å) and 4 Ba at 3.67 Å [icosahedron]", "Ag3": "9 Ag at 2.79 to 3.27 Å, 2 Ca at 3.25 Å and 1 Ba at 3.38 Å", "Ag4": "9 Ag (6 at 2.81 to 2.92 and 3 at 3.27 to 3.55 Å), 1 Ca at 3.15 Å and 2 Ba at 3.36 Å", "Ag5": "8 Ag at 2.80 to 2.90 Å, 2 Ca at 3.62 Å and 2 Ba at 3.72 Å [distorted icosahedron]"}, "lowest_mixture_of_other_formulas": [{"formula": "BaAg5", "space_group": "P6/mmm", "share_of_atoms": 0.406, "formation_energy_eV_per_atom": -0.164, "structure_is_from": "the Materials Project"}, {"formula": "Ca2Ag7", "space_group": "Cmcm", "share_of_atoms": 0.375, "formation_energy_eV_per_atom": -0.218, "structure_is_from": "the Materials Project"}, {"formula": "BaAg13", "space_group": "Fm-3c", "share_of_atoms": 0.219, "formation_energy_eV_per_atom": -0.075, "structure_is_by_analogy": true}], "energy_above_that_mixture_meV_per_atom": 2}, "structure": {"cell": {"a": 4.628, "b": 5.704, "c": 9.862}, "sites": [["Ba", "1a", 0, 0, 0], ["Ca", "1g", 0, 0.5, 0.5], ["Ag", "1d", 0.5, 0, 0.5], ["Ag", "1f", 0.5, 0.5, 0], ["Ag", "2q", 0, 0, 0.3426], ["Ag", "2r", 0, 0.5, 0.1802], ["Ag", "4v", 0.5, 0.2533, 0.2568]], "relaxed_in": "r²SCAN", "before_relaxation": {"source": "a calculated one from the Alexandria database", "space_group": "Pmmm", "cell": {"a": 4.683, "b": 5.754, "c": 9.985}, "sites": [["Ba", "1a", 0, 0, 0], ["Ca", "1g", 0, 0.5, 0.5], ["Ag", "1d", 0.5, 0, 0.5], ["Ag", "1f", 0.5, 0.5, 0], ["Ag", "2q", 0, 0, 0.3438], ["Ag", "2r", 0, 0.5, 0.1807], ["Ag", "4v", 0.5, 0.2528, 0.2561]]}}, "notes_on_the_results": {"notes": ["The relaxed crystal is itself among the listed phases, one from Alexandria.", "No lower state came from starting with parallel spins."]}, "run_times": {"relaxation_and_ground_state": ["The learned potential PET-MAD, first guess at the structure, which DFT may not use (12 atoms): 12 s on 4 vCPUs (Intel Xeon).", "r²SCAN single point, 4 runs (12 atoms): from 13 s (36 k-points, spin-polarised) to 22 s (120 k-points, spin-polarised, light settings) on 4 vCPUs (AMD EPYC), summing to 69 s.", "r²SCAN single point (12 atoms, 336 k-points): 11 s on 16 vCPUs (AMD EPYC).", "r²SCAN relaxation, 2 runs (12 atoms, 4 steps): 11 s (150 k-points) and 17 s (336 k-points) on 16 vCPUs (AMD EPYC).", "r²SCAN single point with band energies (12 atoms, 180 k-points, bands at 177 k-points): 13 s on 16 vCPUs (AMD EPYC).", "Together these used 19 vCPU-minutes."]}}